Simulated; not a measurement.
{"formula": "LaAcIn2Se4", "space_group": "P2/m", "property": "band gap", "method": {"name": "HSE06, without phonons or spin–orbit coupling, but for the values that name the coupling", "program": "dft", "known_error": "In our tests on 150 semiconductors to which it gave 1 to 4 eV, HSE06 missed the measured gap by 0.3 eV on average, and was up to about 1 eV too narrow in ionic ones."}, "notes": ["The change that spin–orbit coupling makes to the gap is from HSE06 made self-consistent with it.", "Coordinates of k are in the reciprocal axes of the conventional cell."], "values": {"band_gap_eV": 1.51, "gap_type": "indirect", "valence_top_at": "zone-boundary point k = (0, 0, 0.5)", "conduction_bottom_at": "zone-boundary point k = (0.5, 0.5, −0.5)", "least_direct_gap_eV": 1.83, "least_direct_gap_at": "zone-boundary point k = (0, 0, 0.5)", "band_gap_with_spin_orbit_eV": 1.5, "least_direct_gap_with_spin_orbit_eV": 1.81}, "structure": {"cell": {"a": 7.69, "b": 4.439, "c": 8.01, "beta": 108.66}, "sites": [["La", "1a", 0, 0, 0], ["In", "1f", 0, 0.5, 0.5], ["In", "1g", 0.5, 0, 0.5], ["Ac", "1e", 0.5, 0.5, 0], ["Se", "2m", 0.2514, 0, 0.7771], ["Se", "2n", 0.2325, 0.5, 0.2194]], "relaxed_in": "r²SCAN+rVV10", "starting_structure": "a calculated one from the Alexandria database"}, "ground_state": {"method": "r²SCAN+rVV10", "program": "dft", "energy_above_hull_meV_per_atom": 129, "band_gap_eV": 1.26, "band_gap_with_spin_orbit_eV": 1.25, "magnetic_order": "none"}, "run_times": {"this_property": ["HSE06 single point with band energies (8 atoms, 54 k-points, bands at 7 k-points): 34 s on 32 vCPUs (Intel Xeon).", "HSE06 single point with band energies (8 atoms, 18 k-points, bands at 2 k-points): 14 s on 16 vCPUs (Intel Xeon).", "HSE06+SOC single point with band energies (8 atoms, 18 k-points, bands at 2 k-points): 6.0 min on 32 vCPUs (Intel Xeon).", "Together these used 3.6 vCPU-hours."]}}